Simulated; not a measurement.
{"formula": "CaMg2", "space_group": "P6_3/mmc", "property": "relaxed structure and ground state", "method": {"name": "OFR2", "program": "VASP 6.6.1", "in_general": "The crystal is relaxed with density functional theory in VASP, a plane-wave PAW code, using OFR2, a meta-GGA functional that takes the density's Laplacian in place of the orbitals' kinetic energy, with spin. DFT starts from a learned potential's guess (PET-MAD or PET-OMat) where that lies near the starting structure, and from the starting structure too where the guess goes far. A few collinear magnetic orders are tried wherever a moment survives, and the relaxation keeps the starting symmetry unless such an order lowers it. All this is at 0 K, for perfectly ordered crystals, without zero-point energy, spin–orbit coupling, a Hubbard U or long-range dispersion forces. VASP gives the energies, forces and stresses, and our own optimiser moves the atoms and the cell, with the stress corrected for the finite cutoff. In our tests 14 of 17 magnets with up to four atoms gave a result, for 4 to 38 core-hours each, and most larger ones hadn't after three hours on 16 CPUs. Its stress missed its energy's slope by enough to move the volumes of elemental H, Mn and Fe by 4 to 5%, and its forces on Zr were noisy by up to 0.08 eV/Å. Two elements that it doesn't take here converged in it to energies that seem too low by over 0.1 eV per atom, and a compound could do the same.", "caveats": ["In our tests this functional took one or more elements, which it isn't run on, to energies that seem too low by over 0.1 eV per atom. A compound could do the same."]}, "values": {"volume_Å3_per_atom": 27.43, "density_g_per_cm3": 1.79, "formation_energy_eV_per_atom": -0.13, "band_gap_eV": 0.0, "magnetic_order": "none"}, "structure": {"cell": {"a": 6.183, "c": 9.941}, "sites": [["Ca", "4f", "1/3", "2/3", 0.0619], ["Mg", "2a", 0, 0, 0], ["Mg", "6h", 0.8314, 0.6628, 0.25]], "relaxed_in": "OFR2", "starting_structure": "a measured one from the Crystallography Open Database", "before_relaxation": {"space_group": "P6_3/mmc", "cell": {"a": 6.261, "c": 10.157}, "sites": [["Ca", "4f", "1/3", "2/3", 0.0619], ["Mg", "2a", 0, 0, 0], ["Mg", "6h", 0.8313, 0.6626, 0.25]]}}, "measured": ["Measured at an unlisted temperature: a = 6.261 Å and c = 10.157 Å (Amerioun et al., Inorganic Chemistry, 2003; COD 4313238). The relaxed volume is 4.5% smaller. In the measured cell, the relaxed fractional coordinates put every atom within 0.01 Å of its measured place."], "notes_on_the_results": {"notes": ["Relaxed CaMg₂: space group P6_3/mmc, 12 atoms in the primitive cell, 27.43 Å³ per atom, 1.79 g/cm³", "Neighbours: Ca has 12 Mg (3 at 3.57, 6 at 3.61 and 3 at 3.62 Å) and 4 Ca (1 at 3.74 and 3 at 3.78 Å). Mg1 has 6 Mg at 3.07 Å and 6 Ca at 3.62 Å [icosahedron]. Mg2 has 6 Mg (2 at 3.06, 2 at 3.07 and 2 at 3.13 Å) and 6 Ca (2 at 3.57 and 4 at 3.61 Å) [icosahedron].", "Formation energy: −0.130 eV per atom, from fcc Ca (space group Fm-3m) and hcp Mg (space group P6_3/mmc).", "Magnetism: no moments survive from a start with parallel spins.", "Band gap (OFR2): none, so it is a metal. The density of states at the Fermi level, averaged over about 0.1 eV, is 0.53 per eV per atom."]}, "run_times": {"this_calculation": ["VASP, OFR2 single point (12 atoms, 18 k-points, spin-polarised, light settings): 20 min on 4 vCPUs (AMD EPYC).", "VASP, OFR2 single point (12 atoms, 196 k-points): 2.0 min on 16 vCPUs (AMD EPYC).", "The learned potential PET-OMat, finite-difference Hessian to precondition DFT's relaxation, 2 runs (12 atoms): 7 to 12 s each on 4 vCPUs.", "VASP, OFR2 relaxation, 2 runs (12 atoms, 4 steps): 4.0 min (75 k-points) and 5.1 min (196 k-points) on 16 vCPUs (AMD EPYC).", "VASP, OFR2 single point with band energies (12 atoms, 196 k-points, bands at 60 k-points): 3.8 min on 16 vCPUs (AMD EPYC).", "Together these used 5.3 vCPU-hours."]}}